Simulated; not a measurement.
{"formula": "Li2PbCeSe4", "space_group": "P2/m", "property": "refractive index and optical absorption", "method": {"name": "r²SCAN by independent particles, moved to HSE06's gap, without excitons, local fields, phonons or spin–orbit coupling", "program": "dft", "known_error": "In our tests on 54 crystals with direct gaps over 1.2 eV, it missed the refractive index measured below the gap by 3% on average, while Abbe numbers were about a quarter too high, and absorption near the edge was often only half the measured."}, "notes": ["The onsets share the error of HSE06's gap. In our three tests on gaps that end in an empty f level, HSE06 without spin–orbit coupling lay 0 to 1.1 eV above the measured optical gap.", "Coordinates of k are in the reciprocal axes of the conventional cell.", "The remaining notes are on the crystal's structure and ground state.", "r²SCAN leaves the 4f electron of trivalent Ce at the Fermi level, which can make an insulator a metal. A partly filled 4f shell has several states in r²SCAN, and a calculation can end in one that is up to 0.1 eV per atom above the lowest.", "The ground state's two gaps alone don't show whether spin–orbit coupling has inverted the bands.", "Without spin–orbit coupling, the gap in r²SCAN of a compound of Pb, Bi or Po can be far wider than the real one, as it is in PbTe and Bi₂Te₃.", "With spin–orbit coupling a gap in r²SCAN is usually too narrow, unless the bands are inverted, so it needn't be nearer the real one than the gap without."], "caution": "Some of these results are doubtful; see the notes after them.", "structure": {"cell": {"a": 6.895, "b": 4.188, "c": 7.345, "beta": 110.41}, "sites": [["Li", "1a", 0, 0, 0], ["Li", "1f", 0, 0.5, 0.5], ["Pb", "1e", 0.5, 0.5, 0], ["Ce", "1g", 0.5, 0, 0.5], ["Se", "2m", 0.2414, 0, 0.7249], ["Se", "2n", 0.2437, 0.5, 0.2601]], "relaxed_in": "r²SCAN", "starting_structure": "a calculated one from the Alexandria database"}, "values": {"refractive_index_at_long_wavelengths": 2.94, "electronic_permittivity": 8.67, "refractive_index_at_589_nm": 3.14, "refractive_index_at_589_nm_by_polarisation": {"at 45° from a": 2.96, "along b": 3.13, "at 24° from c": 3.33}, "birefringence_at_long_wavelengths": 0.274, "birefringence_at_589_nm": 0.371, "abbe_number": null, "onset_of_direct_absorption_at_1_per_μm_eV": 1.18, "onset_above_band_gap_eV": 0.3, "onset_of_direct_absorption_at_10_per_μm_eV": 1.62, "direct_absorption_at_589_nm_per_μm": 12, "efficiency_of_an_ideal_solar_cell_0.5_μm_thick_by_direct_absorption_percent": 23.3}, "ground_state": {"method": "r²SCAN", "program": "dft", "energy_above_hull_meV_per_atom": 50, "magnetic_order": "none"}, "notes_on_the_results": {"notes": ["Every transition is moved up by 0.67 eV, which makes the least direct gap 1.01 eV, as in HSE06. The band gap in HSE06 is 0.88 eV, and without phonons nothing is absorbed between the two.", "The transition across r²SCAN's least direct gap, at a point near k = (0, 0.11, 0.5), is forbidden or nearly so: its Kane energy 2|p|²/m is under 0.01 eV. The first transition at that point whose mean Kane energy is 1 eV or more lies 2.95 eV higher.", "Some polarisation reaches 1 per μm at 1.02 eV, and at 1.20 eV all of them do, a spread of 0.18 eV. The first polarisation lies along b and the last along b, 0° apart. In between, the strongest absorption falls back to 0.85 per μm, at 1.14 eV.", "Up to 8 eV, the mean ε₂, smoothed by 0.1 eV, has peaks of 3.7 at 1.6 eV, 5.2 at 2.6 eV and 14 at 5.0 eV.", "Light of 589 nm lies above the direct gap, so the index there is the real part of a complex one, which we haven't tested and which can change fast with the wavelength. The mean index doesn't rise from 656 nm to 486, where it is 3.04 and 2.99, so it has no Abbe number.", "Sunlight (AM1.5G) offers 52.1 mA/cm² above the band gap of 0.88 eV, of which a film 500 nm thick on a mirror, with no reflection at its front, absorbs 43.2 by direct transitions. With only the radiative loss of a perfect absorber with that gap, a film's efficiency would be 23.3%. That is as uncertain as the absorption near the edge.", "The shift exceeds the gap that it corrects, so the strength of the absorption near the edge is uncertain. If p, d or f levels of Pb form a band edge, spin–orbit coupling mixes them, which can brighten a weak or forbidden transition, though not one that parity forbids, and can shrink the spread between polarisations. r²SCAN misplaces the f levels of Ce, so the transitions from or to them are unreliable.", "Spin–orbit coupling, which is left out, narrows the least direct gap by 0.14 eV, and may move the onsets by as much.", "The remaining notes are on the crystal's structure and ground state.", "Its Ce comes out tetravalent, with no moment, which is doubtful in a compound without N, O, F or Cl: in our tests Ce was trivalent in all 30 such compounds that had a gap and a measured structure, though most of their formulas ask for that. So the real crystal, if it exists, may have moments on Ce, and then a narrower gap or none, whatever the method's usual error."]}, "run_times": {"this_property": ["HSE06 single point with band energies (8 atoms, 80 k-points, bands at 6 k-points): 2.7 min on 16 vCPUs (Intel Xeon).", "HSE06 single point (8 atoms, 80 k-points): 2.1 min on 16 vCPUs (Intel Xeon).", "r²SCAN single point with independent-particle optics (8 atoms, 168 k-points, 84-point k-mesh for the optics, 97 bands, k·p interpolation between the k-points): 59 s on 4 vCPUs (Intel Xeon).", "r²SCAN single point with independent-particle optics (8 atoms, 168 k-points, 1 k-point for the optics, 23 empty bands): 26 s on 4 vCPUs (Intel Xeon).", "Together these used 82 vCPU-minutes."]}}